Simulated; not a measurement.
{"film": "amorphous In–Ga oxide (In:Ga = 2:1)", "defect": "one added H", "series": "Added H atoms in amorphous In–Ga oxide (In:Ga = 2:1), from site to site", "method": "Plane-wave PAW DFT in our DFT code, at the one k-point (¼, ¼, ¼) and at the film's own fixed lattice. r²SCAN found the structures, with the middle of a smooth cutoff at 330 eV in the searches and then at 540 eV. HSE06, DD-PBE0 and HISS are single points at those structures, at 510 eV. DD-PBE0 has 1/ε∞ = 0.259 of exact exchange, by the film's calculated ε∞, and HISS is a double range-separated hybrid. An even number of electrons was relaxed without spin, and then tested for a lower magnetic state in r²SCAN, but in the hybrids only at saddles with a narrow gap. \"HSE06, relaxed\" is no single point, but has each structure converged again in HSE06. At each charge DFT relaxed starting structures about the site, and for a full shell that stayed there a learned potential proposed more. The lowest form at the site was taken, which needn't be the lowest in the cell. Where hops were searched, it then settled, step by step, into any lower minimum that it reaches with its electrons kept, either over less than 0.2 eV or, if that minimum is no hop away, by a way no higher than its lowest hop. Values are for the settled form unless they say otherwise. H was searched throughout one sphere, of radius 3.5 Å about an O, so its forms lie at different places. At +1 it's a hydroxyl. At −1 it was searched as H⁻ on metal, and separately as a hydroxyl beside two electrons that metals trap within 4.2 Å of the H, and a level takes the lower of those in each method unless it says otherwise. That second search mostly began by drawing two metals together as the O between them made way. It had no learned potential, hops or settling, so how fast its form arises is unknown, and charge 0 wasn't started from it. A formation energy has the Fermi level at the conduction edge, counts O from ½O₂ and H from ½H₂ at rest, and has Kumagai and Oba's correction for a charge's images. A level (q/q′) is the Fermi level at which those charges tie. Levels are counted from the same method's conduction edge in the perfect cell, with its atoms at rest, so a negative one is in the gap and a positive one in the band. That edge is at Γ, from a 2×2×2 mesh. Electrons that spread over more than a quarter of the atoms are the band's, and give no value. Atoms' shares and charges, lengths and harmonic wavenumbers are r²SCAN's. A free energy adds the ideal gas and three modes for each atom that comes or goes, and no other change in the film's vibrations or edges. To see whether the glass itself had relaxed, each full shell's form was undone, with any missing O put back in the best of up to 25 holes. A form one hop away wasn't, and may include such a gain. It's the end of one of the lowest few hops, and others may end lower. In, Ga and Zn count as bonded to O within 2.65, 2.35 and 2.5 Å, and to H within 2.45, 2.2 and 2.25. A bond to O is broken or made if it passes that by 0.15 Å on both sides. Coordinates are in Å from the O, the vacant site, the H or the middle of two H.", "film's_making": "The film is modelled by 8 cubic, periodic and stoichiometric cells of 180 atoms, with no surface and no hydrogen of their own. A learned potential cooled each from a melt, at 10 K/ps from 1,900 to 700 K, at no pressure. r²SCAN relaxed the cells to zero pressure, though a cube keeps a shear stress of about 1 GPa, and aged them: it put a vacancy (neutral, and +2) or a proton at each O, or a hydride beside each metal atom, relaxed, undid that and relaxed again, and kept any form that was over 0.04 eV lower with no O–O or metal–metal bond. A wider search can still find lower ones. A sputtered or ALD film isn't made so, and its structure may differ.", "known_errors": "At 34 sites r²SCAN's search was repeated with twice the effort and another seed. Of their 60 forms, 49 kept their energy within 0.05 eV. Seven came out lower, by up to 0.4 eV (about 30% of r²SCAN's gap), and four higher, by up to 0.75. Forms in five compositions were relaxed again in cells eight times as large, in r²SCAN at the lower cutoff and with no new search. Some bare vacancies then gave their electrons to the band, and fell by 0.4 to 1.5 eV (30% of r²SCAN's gap or more), so the small cell can hold forms that a film wouldn't. They were all three neutral ones whose filled level lay within 0.3 eV of the conduction edge, three of 13 from there to 0.7, and seven of nine at +1 within 0.6, but none of 13 deeper forms. With electrons kept at the defect, 39 levels moved by 0.05 eV (root mean square; 4% of that gap), and 81 formation energies by 0.06, but 20 others, in which more than five atoms move over 0.5 Å, by 0.18 (15%). At the same structures, 16 r²SCAN levels differed in VASP by 0.04 eV, and 40 formation energies by 0.07 (root mean squares; 3 and 5% of the gap). From each method's conduction edge, 29 levels lay on average 0.57 eV higher in r²SCAN than in the RPA with G₀W₀'s edge, and 0.40 higher in HSE06 (19 and 14% of G₀W₀'s gap). DD-PBE0's and HISS's differed from the RPA's by 2 and 5% of it (root mean squares), though their gaps are 17% wider. Those tests were made before the hydroxyl was searched at −1. With about twice the starts its energy stayed within 0.05 eV at 17 of 24 sites, fell at six, by up to 0.3 eV (about 25% of r²SCAN's gap), and rose at one, by 0.4. A site then also starts from the whole cell's other minima, which lowered about one in eight, by a median of 0.3 eV and up to 1.2. Others may be missed by as much. In cells eight times as large, 20 forms with two electrons trapped beside one H were relaxed again too. Five of the nine whose filled level lay over r²SCAN's conduction edge or within 0.3 eV of it gave them to the band, but none of 11 deeper ones. With their electrons kept, their levels moved by 0.05 eV (root mean square; 3% of r²SCAN's gap). With the hydroxyl, 13 r²SCAN levels differed in VASP by 0.02 eV (2% of the gap), and 11 lay on average 0.57 eV over the RPA's, HSE06's 0.36 over, DD-PBE0's 0.04 under and HISS's 0.06 over (19, 12, 1 and 2% of G₀W₀'s gap). The correction for images puts its whole charge at the H, which by a model of two point charges lowers its level by about 0.02 eV.", "lab_check": "We found no measured thermodynamic level or formation energy of this defect in an amorphous film, so those and their trends with composition are unchecked. r²SCAN and HSE06 make H a shallow donor in crystalline ZnO, In₂O₃ and β-Ga₂O₃, as H or muonium is observed to be, while DD-PBE0 and HISS put its (+1/−1) level 0.3 eV under β-Ga₂O₃'s conduction edge. In dense amorphous InGaZnO₄ each method makes the lowest H⁺ stabler than the lowest H⁻ up to the conduction edge, in all eight cells, and in HSE06 no neutral atom was stable at any of 58 sites, as measured carriers and muons imply. A hydroxyl beside two trapped electrons, which was searched after that check, is stabler than the cell's lowest H⁺ at the edge in one of them in DD-PBE0 and HISS, and in none in r²SCAN or HSE06. With no bar set, H⁻'s filled level there (at the 50 or so sites where it stood out from the valence band) was on average 27% shallower in HSE06 than a measured state that grows with H but may be OH's, and 3 to 6% deeper in HISS and DD-PBE0. Five of hydrogen's harmonic wavenumbers in crystalline ZnO and In₂O₃ were 5.3% from measured ones in r²SCAN (root mean square, with the stretches' anharmonicity taken out), which just misses our bar of 5%. HSE06's gap of amorphous InGaZnO₄ is 21% under measured ones, and DD-PBE0's and HISS's are 8 to 9% over.", "cell": {"atoms": "In48 Ga24 O108", "side_Å": 13.19, "film's_density_g/cm³": 6.44}, "site": "cell 4, site 85, an O that was chosen at random, apart from its cell's others", "cell's_gap_eV": {"r²SCAN": 1.5, "HSE06": 2.51, "DD-PBE0": 3.29, "HISS": 3.47, "HSE06, relaxed": 2.59}, "calculated_static_permittivity_in_the_correction": 14.8, "charges": [{"charge": "+1", "starting_structures": "58, of which 5 went to another place or bonding", "hydrogen_is": "a hydroxyl", "hydrogen": [{"nearest_O_Å": 0.986, "next_O_Å": 1.98, "between_those_O_Å": 2.95, "nearest_O's_metals": "In at 2.15 Å (5 O), In at 2.20 Å (6 O), In at 2.25 Å (6 O)", "Bader_charge_e": 0.61}], "from_the_chosen_site_Å": 2.53, "film's_change": {"furthest_move": "O by 0.35 Å"}, "atoms_within_3.5_Å_xyz": "H 0.00 0.00 0.00; O 0.76 -0.48 0.41; O -1.49 1.21 -0.49; O -1.12 -1.16 -1.69; In 0.61 0.16 2.46; O 1.22 1.14 -1.91; O -1.34 -0.57 2.23; In 2.60 0.05 -0.68; Ga 0.20 -0.29 -2.71; In 0.77 -2.62 -0.28; O -0.24 2.04 1.94; In -2.21 1.20 1.45; Ga -2.67 -0.10 -1.17; O 1.67 -1.54 -1.91; In -0.42 2.50 -1.82; O 2.89 1.85 0.59", "H's_wavenumbers_cm⁻¹": [3336, 1101, 900], "formation_energy_eV": {"r²SCAN": -1.07, "HSE06": -0.89, "DD-PBE0": -0.56, "HISS": -0.52, "HSE06, relaxed": -0.83}, "of_which_the_images'_correction_in_r²SCAN_eV": 0.1, "to_add_for_a_free_energy_eV": {"for its H, against 0.05 bar of H₂": {"100 °C": 0.45}}}, {"charge": "0", "searched_without": "any start from the hydroxyl beside trapped electrons, which with one electron may be a form too, and the lowest", "starting_structures": "2, of which 2 gave electrons to the conduction band", "no_form": "r²SCAN found none here, and the hybrids weren't tried."}, {"charge": "−1", "searched_as": "H⁻ on metal", "starting_structures": "45, of which 6 went to another place or bonding and 19 gave electrons to the conduction band", "hydrogen_is": "H on metal", "hydrogen": [{"nearest_O_Å": 2.382, "its_metals": "Ga at 1.69 Å (4 O), In at 2.19 Å (5 O)", "Bader_charge_e": -0.48}], "from_the_chosen_site_Å": 2.79, "film's_change": {"furthest_move": "O by 0.90 Å", "move_over_0.5_Å": "1 O", "bonds_broken": "1 Ga–O", "bonds_made": "2 In–O and 1 Ga–O"}, "atoms_within_3.5_Å_xyz": "H 0.00 0.00 0.00; Ga 0.90 -0.25 -1.40; In -0.30 0.22 2.15; O 1.45 1.48 1.18; O -1.34 -1.84 0.84; O -0.48 -1.36 -2.04; O 0.74 1.55 -1.99; O 2.52 -0.71 -0.53; O 1.24 -1.17 2.09; O -2.18 1.39 -0.81; In -2.71 -0.56 -0.26; Ga 2.60 -0.08 1.18; O -1.76 1.62 1.95; Ga 0.38 -2.75 1.48; Ga -1.65 2.82 0.51; In 1.73 2.80 -0.53", "H's_wavenumbers_cm⁻¹": [1420, 976, 778], "highest_filled_Kohn–Sham_level_with_over_8%_on_H,_where_near_or_over_the_valence_edge_eV": {"r²SCAN": -1.01, "HSE06": -1.79, "DD-PBE0": -2.54, "HISS": -2.57}, "formation_energy_eV": {"r²SCAN": 2.2, "HSE06": 2.1, "DD-PBE0": 1.76, "HISS": 1.79}, "of_which_the_images'_correction_in_r²SCAN_eV": 0.06, "a_lower_form_one_hop_away": {"hop": "H moves among the metals", "barrier_in_r²SCAN_eV": 0.61, "formation_energy_eV": {"r²SCAN": 2.1, "HSE06": 1.94, "DD-PBE0": 1.6, "HISS": 1.53, "HSE06, relaxed": 1.81}}, "to_add_for_a_free_energy_eV": {"for its H, against 0.05 bar of H₂": {"100 °C": 0.31}}}, {"charge": "−1", "searched_as": "a hydroxyl beside two trapped electrons", "starting_structures": "96, of which 70 gave electrons to the conduction band, 12 went to another place or bonding and 1 trapped their charge elsewhere in the film", "hydrogen_is": "a hydroxyl", "hydrogen": [{"nearest_O_Å": 0.978, "next_O_Å": 2.09, "between_those_O_Å": 3.0, "nearest_O's_metals": "In at 2.11 Å (5 O), Ga at 2.18 Å (5 O), In at 2.29 Å (5 O)", "Bader_charge_e": 0.61}], "trapped_electrons": {"of_the_highest_filled_level": "In with 4 O has 27% (and gains 0.75 e), In with 5 O has 11% (and gains 0.31 e)", "closest_of_those_metals": "In–In at 2.83 Å, against 4.70 in the perfect film"}, "from_the_chosen_site_Å": 2.22, "film's_change": {"furthest_move": "In by 2.21 Å", "move_over_0.5_Å": "3 In and 5 O", "bonds_broken": "9 In–O and 2 Ga–O", "bonds_made": "6 In–O"}, "atoms_within_3.5_Å_xyz": "H 0.00 0.00 0.00; O -0.97 -0.06 0.09; O 1.82 -0.17 -1.01; Ga 0.87 -1.61 -1.76; In -1.38 -0.28 2.15; In -1.67 0.82 -1.91; O 1.55 -1.86 1.31; O -0.39 -2.64 -0.74; O 0.49 0.69 2.67; Ga -2.07 -1.89 -0.35; O -0.43 -0.60 -2.74; O -0.66 2.52 -1.24; In 3.23 -1.26 0.24", "H's_wavenumbers_cm⁻¹": [3512, 1002, 778], "trapped_electrons'_Kohn–Sham_level_eV": {"r²SCAN": -0.26, "HSE06": -0.77, "DD-PBE0": -1.48, "HISS": -1.24, "HSE06, relaxed": -0.9}, "formation_energy_eV": {"r²SCAN": 1.21, "HSE06": 0.93, "DD-PBE0": 0.59, "HISS": 0.51, "HSE06, relaxed": 0.9}, "of_which_the_images'_correction_in_r²SCAN_eV": 0.06, "relaxed_at_+1,_in_r²SCAN_at_the_lower_cutoff": {"over_the_form_given_at_+1_eV": 1.72, "film's_furthest_atom_from_its_first_place_Å": 2.25}}], "level_(+1/−1)_from_the_conduction_edge_eV": {"r²SCAN": 1.14, "HSE06": 0.91, "DD-PBE0": 0.57, "HISS": 0.51, "HSE06, relaxed": 0.86}, "that_level_with_each_form_at_−1_eV": {"searched as H⁻ on metal": {"r²SCAN": 1.64, "HSE06": 1.5, "DD-PBE0": 1.16, "HISS": 1.15}, "searched as a hydroxyl beside two trapped electrons": {"r²SCAN": 1.14, "HSE06": 0.91, "DD-PBE0": 0.57, "HISS": 0.51, "HSE06, relaxed": 0.86}}, "that_level_with_the_lower_forms_one_hop_away_eV": {"r²SCAN": 1.14, "HSE06": 0.91, "DD-PBE0": 0.57, "HISS": 0.51, "HSE06, relaxed": 0.86}, "stable_charge_at_the_conduction_edge,_before_any_hop": {"r²SCAN": "+1", "HSE06": "+1", "DD-PBE0": "+1", "HISS": "+1", "HSE06, relaxed": "+1"}, "those_methods_agree_on_it": true, "repeats": [{"method": "r²SCAN in VASP 6.6.1, with its usual PAW potentials (In_d, Ga_d, Zn, O and H), at 600 eV and at the same k-point and structures. Where a filled level lies within 0.5 eV of the conduction edge, the lower of a singlet and a triplet is taken. A charged cell's PBEsol start warns of BRMIX, as it begins from neutral atoms. The gases, the alignment, the gap and the edge are VASP's own, the last two from a run at Γ alone.", "cell's_gap_eV": 1.5, "formation_energy_by_charge,_with_the_first_form_at_−1_eV": {"+1": -1.07, "−1": 2.19}, "level_(+1/−1)_with_the_first_form_at_−1,_from_the_conduction_edge_eV": 1.63}], "notes": ["In the first form at −1, relaxing in HSE06 led to another structure, with a move of 1.0 Å, so that has no value.", "In the second form at −1, in r²SCAN, the highest filled level lies over the conduction edge or within 0.3 eV of it, so in a larger cell the band may take its electrons."], "note_on_the_runs": "A run of rough relaxations has up to four, with the time of all and the steps of the longest.", "run_times": ["rough r²SCAN relaxations of a search, in our DFT code, 32 runs (180 to 181 atoms): 76 to 785 s each on 8 vCPUs (AMD EPYC, Intel Xeon).", "relaxations with a learned potential, and not DFT, 2 runs (181 atoms): 8 to 9 s each on one shared H100.", "r²SCAN relaxation and single point, in our DFT code, 3 runs (181 atoms): 175 to 254 s each on 8 vCPUs (AMD EPYC).", "single points in HSE06, DD-PBE0, HISS, with the search for lower states, in our DFT code, 3 runs (180 to 181 atoms): 38 to 53 s each on one H200.", "HSE06 relaxation and single point, in our DFT code, 3 runs (180 to 181 atoms): 24 to 27 s each on one H200.", "r²SCAN force constants by finite differences, in our DFT code, 3 runs (181 atoms): 231 to 1,759 s each on 8 vCPUs (AMD EPYC, Intel Xeon).", "the molecule H₂ in each method, in our DFT code (2 atoms): 61 s on one H200.", "rough r²SCAN relaxations of a search, in our DFT code, 26 runs (180 to 181 atoms): 239 to 3,104 s each on 4 vCPUs (AMD EPYC, Intel Xeon).", "single points in HSE06, DD-PBE0, HISS, with the search for lower states, in our DFT code (181 atoms): 49 s on one H100.", "HSE06 relaxation and single point, in our DFT code (181 atoms): 29 s on one H100.", "rough r²SCAN relaxations of a search, in our DFT code (180 atoms): 8 s on one H200.", "r²SCAN relaxation and single point, in our DFT code (180 atoms): 13 s on one H200.", "single points in r²SCAN, HSE06, DD-PBE0, HISS, with the search for lower states, in our DFT code (180 atoms): 131 s on one H200.", "single points in HSE06, with the search for lower states, in our DFT code (180 atoms): 43 s on one H200."]}